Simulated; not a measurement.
{"formula": "BaCuCr2O8", "space_group": "P-1", "property": "relaxed structure and formation energy", "method": {"name": "r²SCAN", "program": "dft", "known_error": "On oxides and halides in our tests, it missed measured formation enthalpies by 0.07 eV per atom and volumes by 1% on average. Its competing phases and elements may have used any of our builds. Put on one zero, their energies agreed within 0.13 meV per atom in nine of ten, but about one magnetic run in fifty ended in another state."}, "notes": ["A learned potential took the relaxation's first steps, and DFT finished it. No distortion of lower symmetry was looked for, except any that an order of spins or orbitals brings, so the crystal may be unstable against one.", "The hull is built from a list of measured and predicted phases of these elements, in the same method. Most of those were relaxed by a learned potential and then loosely by DFT, which in a few left the potential's cell as it was.", "In our tests the cohesive energies of 22 transition metals missed by 0.4 eV per atom on average, and a compound carries its elements' errors in proportion.", "A label such as O1 counts that element's sites, in the structure's order.", "The formation energy is relative to bcc Ba, fcc Cu, antiferromagnetic bcc Cr and O₂ molecules.", "Our list of phases has no other structure of this formula, so none was compared.", "r²SCAN can choose the wrong magnetic order, or give one to a crystal that really has none."], "caution": "Some of these results are doubtful; see the notes after them.", "structure": {"cell": {"a": 4.948, "b": 4.98, "c": 7.794, "alpha": 88.6, "beta": 71.89, "gamma": 62.12}, "sites": [["Ba", "1a", 0, 0, 0], ["Cu", "1g", 0, 0.5, 0.5], ["Cr", "2i", 0.4981, 0.2602, 0.729], ["O", "2i", 0.1445, 0.748, 0.3394], ["O", "2i", 0.2219, 0.5356, 0.6579], ["O", "2i", 0.3587, 0.3293, 0.953], ["O", "2i", 0.4634, 0.0714, 0.3232]], "relaxed_in": "r²SCAN", "before_relaxation": {"source": "a calculated one from the Alexandria database", "space_group": "R-3", "cell": {"a": 5.073, "c": 22.42}, "sites": [["Ba", "3a", 0, 0, 0], ["Cu", "3b", 0, 0, 0.5], ["Cr", "6c", 0, 0, 0.2419], ["O", "6c", 0, 0, 0.3165], ["O", "18f", 0.0091, 0.3612, 0.8871]]}}, "values": {"formation_energy_eV_per_atom": -1.979, "energy_above_hull_meV_per_atom": 36, "cohesive_energy_eV_per_atom": 4.95, "band_gap_eV": 0.92, "gap_is_direct": false, "least_direct_gap_eV": 0.96, "density_g_per_cm3": 4.5, "volume_Å3_per_atom": 13.3, "magnetic_order": "ferromagnetic", "kind_of_order_is_decided_in_this_method": false, "net_moment_μB_per_formula_unit": 1.0, "dimensions_of_bonding": 3, "is_polar": false, "nearest_neighbours_Å": {"Cr–O": 1.62, "Cu–O": 1.94, "Ba–O": 2.87}, "neighbours": {"Ba": "12 O at 2.87 to 3.13 Å [BaO₁₂ cuboctahedron]", "Cu": "6 O (2 at 1.94, 2 at 1.95 and 2 at 2.31 Å) [CuO₆ octahedron, uneven bonds]", "Cr": "4 O at 1.62 to 1.66 Å [CrO₄ tetrahedron, angles 106 to 114°]", "O1 and O2": "1 Cr at 1.65 to 1.66 Å, 1 Cu at 1.94 to 1.95 Å (Cr–O–Cu 129 to 130°) and 1 Ba at 3.04 to 3.13 Å", "O3": "1 Cr at 1.64 Å and 3 Ba (1 at 2.87, 1 at 2.92 and 1 at 2.95 Å)", "O4": "1 Cr at 1.62 Å, 1 Cu at 2.31 Å (Cr–O–Cu 127°) and 1 Ba at 2.92 Å"}, "shortest_distances_of_other_pairs_Å": {"Cu–Cr": 3.25, "Ba–Cr": 3.44}, "lowest_mixture_of_other_formulas": [{"formula": "BaCrO4", "space_group": "Pnma", "share_of_atoms": 0.5, "formation_energy_eV_per_atom": -2.583, "structure_is_from": "the Materials Project"}, {"formula": "CuCrO4", "space_group": "C2/c", "share_of_atoms": 0.5, "formation_energy_eV_per_atom": -1.447, "structure_is_from": "our own calculations"}], "energy_above_that_mixture_meV_per_atom": 36}, "notes_on_the_results": {"notes": ["Opposed spins lay about as low or lower in the rougher runs, and that order may not have been relaxed in the structure by which parallel spins then gained, so the kind of order isn't decided.", "The crystal's relaxation began in space group R-3 with 12 atoms in the primitive cell, and didn't keep that symmetry.", "Through its 12 O, Ba shares edges with 6 Ba and 6 Cr, and corners with 6 Cu. Through its 6 O, Cu shares corners with 6 Ba and 6 Cr. Through its 4 O, Cr shares edges with 3 Ba, and corners with 3 Cu.", "The starting structure's symmetry leaves electrons in a partly filled degenerate level, so strains that split it were tried too, and led to this state.", "The band gap is indirect, from the zone-boundary point k = (0, 0.5, 0) to a point near k = (0.07, −0.16, 0.12). Both edges of the gap belong to the minority spin. The least direct gap within one spin lies at the zone-boundary point k = (0, 0.5, 0). Here k is in the reciprocal axes of the conventional cell.", "Without a U, the gap in r²SCAN of a compound with moments on an open d shell can be several times too narrow."]}, "run_times": {"relaxation_and_ground_state": ["The learned potential PET-OMat, first guess at the structure, which DFT may not use (12 atoms): 10 s on 4 vCPUs (AMD EPYC).", "r²SCAN single point, 6 runs (12 atoms): from 9 s (196 k-points, light settings) to 23 s (196 k-points, spin-polarised, light settings) on 4 vCPUs (AMD EPYC), summing to 94 s.", "r²SCAN single point, 31 runs (spin-polarised): from 8 s (12 atoms, 126 k-points, light settings) to 40 s (24 atoms, 100 k-points, light settings) on 16 vCPUs (AMD EPYC), summing to 8.4 min.", "r²SCAN relaxation, 3 runs (spin-polarised): from 13 s (12 atoms, 256 k-points, 6 steps) to 53 s (24 atoms, 60 k-points, 13 steps) on 16 vCPUs (AMD EPYC), summing to 1.9 min.", "r²SCAN single point with band energies, 2 runs (12 atoms, 256 k-points, spin-polarised): 29 s (bands at 30 k-points) and 30 s (bands at 431 k-points) on 16 vCPUs (AMD EPYC).", "Together these used 3.1 vCPU-hours."]}}